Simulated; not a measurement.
{"formula": "SrNbF6", "space_group": "R-3m", "property": "band gap", "method": {"name": "HSE06, without phonons or spin–orbit coupling", "program": "dft", "known_error": "In our one test on a magnet of a 4d or 5d metal HSE06's gap was about 2 eV wider than the measured one, and in 44 magnetic insulators of 3d metals it missed by 0.7 eV on average."}, "notes": ["The least direct gap is taken within one spin.", "HSE06's band edges were sought on its k-mesh, at points where the ground state's bands lie at or near their edges, and where its own levels pointed to a narrower gap. So a place that symmetry doesn't fix is usually taken from those bands, and is only rough.", "An atomic sphere holds only a third to three quarters of a 4d or 5d ion's spin.", "Coordinates of k are in the reciprocal axes of the conventional cell.", "The remaining notes are on the crystal's structure and ground state.", "r²SCAN can choose the wrong magnetic order, or give one to a crystal that really has none."], "caution": "The crystal's structure or ground state is in some doubt; see the notes after the results.", "values": {"band_gap_eV": 2.27, "gap_type": "indirect", "valence_top_at": "near k = (0.33, 0.33, 0.04)", "conduction_bottom_at": "Γ", "least_direct_gap_eV": 2.38, "least_direct_gap_at": "zone-boundary point k = (0, 0.5, 1)", "sizes_of_the_largest_moments_within_atomic_spheres_μB": {"Nb": 0.5}}, "structure": {"cell": {"a": 6.337, "c": 14.621}, "sites": [["Sr", "3a", 0, 0, 0], ["Nb", "3b", 0, 0, 0.5], ["F", "18h", 0.1524, 0.8476, 0.5728]], "relaxed_in": "r²SCAN", "starting_structure": "a calculated one from the Open Quantum Materials Database"}, "ground_state": {"method": "r²SCAN", "program": "dft", "energy_above_hull_meV_per_atom": 62, "band_gap_eV": 0.73, "magnetic_order": "ferromagnetic", "kind_of_order_is_decided_in_this_method": false}, "notes_on_the_results": {"notes": ["Both edges belong to the majority spin.", "The remaining notes are on the crystal's structure and ground state.", "The crystal's relaxation began in space group Fm-3m with 8 atoms in the primitive cell, and didn't keep that symmetry.", "The magnetic order is undecided, since the lowest states are too close to rank with confidence.", "The gap depends on the order: in r²SCAN and on the same k-points, another state, with opposed spins and no net moment, has a gap that is 0.07 eV wider."]}, "run_times": {"this_property": ["HSE06 single point with band energies (8 atoms, 50 k-points, bands at 3 k-points, spin-polarised): 20 s on 16 vCPUs (AMD EPYC)."]}}